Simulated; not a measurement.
{"fragment": "SiH3SiH2", "formula": "Si2H5", "covered_by": "W*, 23 in the cell, or 18.5 a nm²", "face": "tetragonal WSi₂(112)", "about": "Part of a network of reactions for the thermal atomic layer deposition of WSi2 on itself. The slab was cut from the crystal at rev-vdW-DF2's lattice (a = 3.226, c = 7.858 Å), and is 8.4 Å thick, with its lowest 57% of atoms held and Si outermost. In rev-vdW-DF2 it had the lowest surface energy of 19 endings of 9 low-index faces that aren't polar, each in its smallest cell, at chemical potentials midway between those of the film's equilibria with its two neighbouring solids. In rev-vdW-DF2's tests of this slab with Cl, CO and an adatom, a finer k-mesh than the energies' moved an energy of adsorption by up to 0.005 eV (0.3%), a wider cell (where the site was the same) by 0.04 eV (2.4%), and more held layers by 0.09 eV (5.5%), where the percentages are of those energies' mean size. Its outer atoms shift off their symmetric places, in patterns that lie within 0.02 eV a cell of one another. The film is taken to be this form of the crystal, though it may grow in another, or be amorphous.", "method": "Plane-wave PAW DFT in our DFT code. rev-vdW-DF2 made the structures and vibrations, from starts that learned potentials proposed, and r²SCAN+rVV10, optB88-vdW and RPBE are single points on those structures. optB88-vdW is close kin to rev-vdW-DF2, so their agreement shows little. RPBE has no dispersion, so it binds large fragments too weakly, to the slab and to each other. A star marks what is adsorbed. Energies are electronic, with no zero-point energy unless they say so. PET-MAD ran with D3 dispersion. The slab is W24Si60, with its lowest 48 atoms held, in a cell of 1.24 nm² by 27.5 Å, with a dipole correction. Its k-mesh is 2×2 shifted for structures and 3×3 for energies, which are extrapolated from a Gaussian smearing of 0.2 eV. Each energy had a search for lower electronic states. rev-vdW-DF2's also tested for a magnet, and the other methods have spin only where it found one. In a bond or a structure the slab's atoms are marked (s) and the layer's (l), and z is from the slab's highest atom under the layer alone. Atoms count as bonded within 1.22 times the sum of their covalent radii plus 0.1 Å, and hollows of different stacking aren't told apart. The layer serves as the surface. Its atoms stay near their places in the lowest arrangement found in which all touch the slab, and none of the slab's moves by over about 1.8 Å. Each energy is taken against that layer alone. Whatever the equation names is added to the whole layer. Whether such a layer would form, or last at a process's temperature, isn't tested here.", "the_layer_alone_in_rev-vdW-DF2": {"copies_by_their_bonds": {"W to 1 Si": 8, "W to 5 Si and 2 W": 5, "W to 2 Si": 4, "W to 3 Si and 1 W": 3, "W to 2 Si and 1 W": 2, "W to 5 Si and 1 W": 1}, "contacts_of_bonding_length_between_copies": {"W–W": 73}}, "known_errors": ["Against 9 binding energies of H, O and small molecules on Ru, Rh and Ir, derived from measurements, the mean absolute error was 0.33 eV (29% of the mean size) in rev-vdW-DF2, 0.49 (43%) in r²SCAN+rVV10, 0.33 (29%) in optB88-vdW and 0.29 (25%) in RPBE. In rev-vdW-DF2, all of them were too strong. RPBE's error is mostly that of NH₃ and two alkanes, which it binds too weakly or not at all. In rev-vdW-DF2, 7 differences between them of over 0.2 eV (0.61 on average) were 25% off, and 100% had the right sign. So rev-vdW-DF2 missed our pass mark (0.2 eV and 25%, with differences under 50% off and 85% right in sign). Trends between faces are barely tested. No measured case had a halogen, a precursor or a large ligand, or was on Mo or a compound.", "That check is of clean faces. Among spectators only two values were checked, water's binding among O on Ru and CO's barrier to burning among O on Rh (with 0.44 of a layer, against the measured 0.5), and the mean absolute error was 0.18 eV (20% of the mean size) in rev-vdW-DF2, 0.33 (37%) in r²SCAN+rVV10, 0.18 (21%) in optB88-vdW and 0.27 (30%) in RPBE. These are too few for a pass.", "A lower arrangement may exist. A fragment that is no step's reactant has seldom had such a start.", "Of 161 random states and tops on covered faces, a search twice as long from another seed found one lower by over 0.1 eV for 29 (18%), by 1.12 eV at most, and only a higher one for 25. It found one for 1 of the 2 that had none.", "In 14 random cases with no spin in the narrower cells, VASP's r²SCAN+rVV10 gave the saddles' heights over their two ends within 0.008 eV of this program's on average (1.0% of their mean size), and 0.04 eV at worst."], "search": "The learned potential PET-MAD relaxed 40 starts, and then 16 changes to the lowest. Another learned potential relaxed the lowest again, with more starts. DFT relaxed 5 of the proposed structures.", "outcome": "No minimum was found in which it and the layer both stay whole. In rev-vdW-DF2 the lowest of the starts that broke gave SiH3* + SiH* + H*.", "run_times": ["a search for a fragment's layers with the learned potential PET-MAD (112 atoms): 5,081 s on 16 vCPUs (AMD EPYC).", "anneals by molecular dynamics, and relaxations with a learned potential, and not DFT (107 atoms): 39 s on one shared H100.", "relaxations with a learned potential, and not DFT, 2 runs (107 to 114 atoms): 2 to 19 s each on one shared H100.", "rev-vdW-DF2 relaxation of a slab in our DFT code, 9 runs (107 to 114 atoms): 163 to 517 s each on 16 vCPUs (AMD EPYC, Intel Xeon).", "rev-vdW-DF2 single point on a slab in our DFT code, with a search for lower electronic states, 3 runs (107 atoms): 27 to 498 s each on 16 vCPUs (AMD EPYC).", "a search for a fragment's poses with the learned potential PET-MAD (114 atoms): 499 s on 16 vCPUs (AMD EPYC).", "r²SCAN+rVV10 single point on a slab in our DFT code, with a search for lower electronic states (107 atoms): 396 s on 16 vCPUs (Intel Xeon).", "optB88-vdW single point on a slab in our DFT code, with a search for lower electronic states (107 atoms): 53 s on 16 vCPUs (AMD EPYC).", "RPBE single point on a slab in our DFT code, with a search for lower electronic states (107 atoms): 47 s on 16 vCPUs (AMD EPYC)."]}